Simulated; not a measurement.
{"material": "amorphous Sc₂O₃", "defect": "Y in place of Sc", "method": "These results are calculated by density functional theory, in the hybrid HSE06 unless a key names another functional. The film is modelled by 6 periodic cells, with no surface, which were chosen from 11 for a low energy and a wide gap. First the learned potential PET-MAD-S 1.6 quenched them from the melt at about 300 K/ps, with springs to keep hot anions from pairing. r²SCAN then aged each by keeping whichever of over 100 local disturbances lowered it, and r²SCAN+rVV10 relaxed it to zero stress. Plain r²SCAN then relaxed its atoms once more. Each site is a random Sc atom of a cell. The film only relaxes about the defect, and isn't melted or annealed with it, so an impurity that was there during growth may be bonded otherwise. Our plane-wave PAW DFT code relaxed each charge at fixed volume and spin, first in r²SCAN (500 eV) from distorted starts and from the neighbouring charges' structures, and then in HSE06 (450 eV) from the best of those, at Γ. Spin–orbit coupling and zero-point motion are left out. Charged cells have Kumagai and Oba's correction, and vertical levels that of Gake et al., both in our own code, with the film's dielectric constants from perturbation theory in r²SCAN, at Γ in one to three of its cells.", "known_error": "In our tests, mostly on vacancies, H and main-group guests in oxides and nitrides, a site's thermodynamic level in HSE06 moved by 0.05 eV in VASP at the same structures (root mean square), by 0.2 in a cell four times as large, and by 0.2 with 60% more starts, which moved a mean of six sites by 0.1. Most hardly moved, and a few by 1 eV or more. Those starts moved HSE06's vertical levels by 0.4 eV, and formation energies in both HSE06 and r²SCAN by 0.2, apart from two sites in Si₃N₄. Where we compared them, HSE06's gaps of such cells lay from about 1.5 eV under measured ones (SiO₂ and AlN) to about 1 over (Nb₂O₅), so whether a level near an edge is in a real film's gap isn't settled.", "check_against_measurements": "In HSE06, eleven vertical levels in amorphous oxides were 0.9 eV from measured absorption, photoemission and detrapping energies (root mean square), which misses our bar of 0.6, though an absorption also has the attraction that these leave out. The error in a change was 1.2 eV, against 2.1 for predicting none. HSE06's thermodynamic levels in two silicate glasses failed against redox potentials in melts: under 80% of pairs were in order, and changes were worse than predicting none. A melt compensates each charge and these cells don't, and the errors follow the defect's charge, by about 1 eV for each unit.", "definitions": "A level is the Fermi level at which two relaxed charges are equal in energy, whatever barrier lies between them. A vertical level keeps the atoms of its first charge, and has no attraction between electron and hole. Each method's edges are its own highest filled and lowest empty levels of the same cell with nothing added. They can be tail states, and they and the film's own traps can lie on the miscoordinated atoms that a fast quench leaves. U is the level at which a charge gains an electron less that at which it loses one. It is given only at sites where every carrier is on or beside the defect, and the spin on the Y changes in both steps with no bond between anions made or broken, so its mean needn't be the difference of the mean levels. A carrier counts as spread if under about half of it lies in a sphere of 15 atoms' volume. So small a cell can't hold a shallow, hydrogen-like state. A state with no unpaired electron is spin-restricted. Each method has its own state of each charge, which is the lowest that it found, except that one with a spread carrier has to be 0.7 eV lower to count, and one with a carrier trapped elsewhere 0.5 eV. Charges that weren't tried can be lower, as the film itself can trap further carriers. A bond is any contact within 0.45 Å of the covalent radii's sum that no third atom bridges at over 80°. Formation energies have the Fermi level at the method's own valence edge, and exchange atoms with hcp Y and hcp Sc. They leave out what the glass itself gained, where undoing the defect shows a gain. If the Y held all the change, its formal valence would be the charge plus 3.", "charges_tried": ["+1", "0", "−1"], "sites": 6, "levels": [{"charges": "+1/0", "above_valence_edge_in_hse06_ev": {"mean": 0.9, "standard_deviation": 0.16, "sites": 6}, "below_conduction_edge_in_hse06_ev": {"mean": 4.59, "standard_deviation": 0.25, "sites": 6}, "above_valence_edge_by_site_in_hse06_ev": [0.9, 0.81, 0.97, 0.63, 0.98, 1.11], "above_valence_edge_where_all_carriers_are_on_or_beside_the_defect_in_hse06_ev": {"mean": 0.88, "standard_deviation": 0.24, "sites": 3}, "above_valence_edge_in_r2scan_ev": {"mean": 0.22, "standard_deviation": 0.13, "sites": 6}, "notes_on_hse06": ["At 3 of the 6 sites the spin changes on the atoms beside the Y, and hardly on the Y itself.", "At 3 of the 6 sites a carrier lies mainly on the film's atoms beyond the defect's first neighbours at charge +1, in a trap that the film has anyway or that the defect made."]}, {"charges": "0/−1", "above_valence_edge_in_hse06_ev": {"mean": 4.94, "standard_deviation": 0.2, "sites": 6}, "below_conduction_edge_in_hse06_ev": {"mean": 0.55, "standard_deviation": 0.17, "sites": 6}, "above_valence_edge_by_site_in_hse06_ev": [5.16, 5.11, 4.76, 4.99, 4.95, 4.65], "above_valence_edge_in_r2scan_ev": {"mean": 4.03, "standard_deviation": 0.22, "sites": 6}, "notes_on_hse06": ["At all 6 sites a carrier lies mainly on the film's atoms beyond the defect's first neighbours at charge −1, in a trap that the film has anyway or that the defect made."]}], "vertical_levels": [{"from_charge": "+1", "to_charge": "0", "above_valence_edge_in_hse06_ev": {"mean": 2.77, "standard_deviation": 0.59, "sites": 3}, "below_conduction_edge_in_hse06_ev": {"mean": 2.77, "standard_deviation": 0.6, "sites": 3}, "above_valence_edge_by_site_in_hse06_ev": [2.67, null, null, 2.24, null, 3.41], "notes_on_hse06": ["At 3 of the 6 sites there is no value, as a carrier lay away from the defect, the orbital nearest the gap wasn't the defect's, the changed state wasn't found on it, or a calculation failed. The mean leaves such sites out."]}], "states_in_hse06": [{"charge": "+1", "sites_by_where_its_carriers_lie": {"on or beside the defect": 3, "some trapped elsewhere in the film": 3}, "sites_where_it_is_the_lowest_of_the_charges_tried_somewhere_in_the_gap": 6, "sites_by_unpaired_electrons": {"1": 6}, "sites_by_element_with_most_spin": {"O": 6}, "the_guests_spin_and_bonds_are_of": "the 3 of these sites with no carrier elsewhere", "spin_on_the_added_Y_where_the_state_has_unpaired_electrons": {"mean": 0.0, "standard_deviation": 0.0, "sites": 3}, "bonds_of_the_added_Y": {"O": {"mean_number": 6.7, "mean_length_angstrom": 2.31}}, "formation_energy_in_r2scan_ev": {"mean": -0.06, "standard_deviation": 0.3, "sites": 6}}, {"charge": "0", "sites_where_it_is_the_lowest_of_the_charges_tried_somewhere_in_the_gap": 6, "sites_by_unpaired_electrons": {"0": 6}, "bonds_of_the_added_Y": {"O": {"mean_number": 6.3, "mean_length_angstrom": 2.3}}, "formation_energy_in_r2scan_ev": {"mean": 0.16, "standard_deviation": 0.36, "sites": 6}}, {"charge": "−1", "sites_by_where_its_carriers_lie": {"some trapped elsewhere in the film": 6}, "sites_where_it_is_the_lowest_of_the_charges_tried_somewhere_in_the_gap": 6, "sites_by_unpaired_electrons": {"1": 6}, "sites_by_element_with_most_spin": {"Sc": 6}, "spin_on_the_added_Y_where_the_state_has_unpaired_electrons": {"mean": 0.04, "standard_deviation": 0.09, "sites": 6}, "bonds_of_the_added_Y": {"O": {"mean_number": 6.3, "mean_length_angstrom": 2.31}}, "formation_energy_in_r2scan_ev": {"mean": 4.19, "standard_deviation": 0.31, "sites": 6}}], "film": {"cells": 6, "atoms_in_a_cell": {"O": 63, "Sc": 42}, "atoms_of_all_its_cells_by_number_of_bonds_in_r2scan": {"O": {"3": 54, "4": 289, "5": 35}, "Sc": {"5": 50, "6": 171, "7": 31}}, "density_in_r2scan_rvv10_g_per_cm3": 3.82, "static_dielectric_constant_in_r2scan": 20.23, "electronic_dielectric_constant_in_r2scan": 4.37, "gap_in_hse06_ev": 5.48, "gap_in_r2scan_ev": 4.2, "cells_found_to_trap_one_hole_stably_with_nothing_added_in_hse06": "6 of 6", "level_of_that_hole_above_valence_edge_in_hse06_ev": {"mean": 0.9, "standard_deviation": 0.07, "sites": 6}, "cells_found_to_trap_one_electron_stably_with_nothing_added_in_hse06": "6 of 6", "level_of_that_electron_above_valence_edge_in_hse06_ev": {"mean": 4.99, "standard_deviation": 0.14, "sites": 6}}, "run_times": ["a batch of r²SCAN relaxations in our DFT code, 73 runs (105 atoms): 13 to 425 s each on 16 vCPUs (AMD EPYC).", "a batch of HSE06 relaxations in our DFT code, 35 runs (105 atoms): 34 to 1,010 s each on 16 vCPUs (AMD EPYC).", "a batch of HSE06 single points in our DFT code, 3 runs (105 atoms): 34 to 37 s each on 16 vCPUs (AMD EPYC)."]}